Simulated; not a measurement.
{"material": "amorphous Ta₆₀Zr₃₄Te₆ oxide", "family": "optical oxide films and glasses", "design": {"base": "Ta", "second": "Zr", "second_percent": 34, "third": "Te", "third_percent": 6, "fourth": null, "fourth_percent": 0}, "nominal_atomic_percent": {"O": 69.7, "Ta": 18.18, "Te": 1.82, "Zr": 10.3}, "method": "One cell of this glass, which learned potentials quenched from the melt and DFT then relaxed. One cell's values scatter about the glass's. Springs kept the hot anions from pairing. So fast a quench leaves more disorder than a real glass has, and the composition may really crystallise or unmix. VASP then calculated the cells in r²SCAN+rVV10 at one k-point, without spin. A cell counts as relaxed if no force is over 0.15 eV/Å. A learned potential proposes how the ions follow a strain or a field, and directions in which it slides are pinned. That can leave one cell's modulus a fifth too high. The moduli are Voigt's averages, an upper bound. Neighbours are counted within 1.32 times the cation's usual distance to its three nearest anions, and their means are over the cations. The mean bond length averages each kind of bond's median. The formation energy is from the elements' crystals and molecules, whose runs had their own cutoff and k-meshes, with no correction. The electrons' responses are plain r²SCAN's. The spectrum is of independent electrons on a finer mesh, with the empty bands raised by HSE06's shift. Tauc's line is fitted where α is 30,000 to 200,000 per cm, and no gap is given where it ends well below the cells' lowest transitions. The index is at 633 nm, from ε∞ in a finite field, with that spectrum's dispersion.", "check_against_measurements": {"summary": "Against measurements on dense films and bulk glasses of oxides and oxynitrides, this method's mean error, and its root-mean-square error in a change, were: density 1% low and 5% (45 cases); Young's modulus 18% low and 21% (29 cases); index 1% high and 3% (34 cases); dielectric constant κ 3% low and 37% (76 cases); Tauc gap 13% low and 23% (31 cases, and 1 with no value). Over amorphous materials of all sorts, they were 1% high and 2% for 50 bond lengths, and 1% high and 13% for 53 coordination numbers. No formation energy or thermal conductivity was compared.", "properties": {"density": {"bar": "met", "least_change_taken_as_resolved": "12%"}, "Young's modulus": {"bar": "missed, with an error in a change of 21% (23% among films), against a bar of 11% and 64% for predicting no change", "least_change_taken_as_resolved": "26%"}, "refractive index": {"bar": "missed, with an error in a change of 4.1% among films, against a bar of 3.5% and 19% for predicting no change", "least_change_taken_as_resolved": "7%"}, "dielectric constant κ": {"bar": "missed, with an error in a change of 37% (45% among films), against a bar of 15% and 90% for predicting no change", "least_change_taken_as_resolved": "57%"}, "Tauc gap": {"bar": "missed, with an error in a change of 23%, against a bar of 9% and 39% for predicting no change", "least_change_taken_as_resolved": "26%"}, "mean bond length": {"bar": "missed, with an error in a change of 2.7% among films, against a bar of 2% and 22% for predicting no change", "least_change_taken_as_resolved": "4%"}, "mean coordination number": {"bar": "missed, with an error in a change of 13% (15% among films), against a bar of 10% and 69% for predicting no change", "least_change_taken_as_resolved": "17%"}}}, "known_limit": "In the comparison with measurements, five of nine films with much La or Zr had a calculated κ of 1.6 to 1.8 times the measured one, though two of LaLuO₃ had a third too little. So a rise in κ that comes from adding either may not be real.", "atoms_in_the_cell": {"O": 69, "Ta": 18, "Te": 1, "Zr": 11}, "density_g_per_cm3": 6.734, "youngs_modulus_gpa": 107.496, "mean_coordination": 5.833, "mean_bond_length_angstrom": 2.02, "formation_energy_ev_per_atom": -3.17, "static_dielectric_constant": 20.419, "refractive_index": 2.123, "tauc_gap_ev": 4.642, "bulk_modulus_gpa": 74.131, "shear_modulus_gpa": 42.714, "electronic_dielectric_constant": 4.322, "hse06_gap_between_levels_at_gamma_ev": 4.444, "failures": [], "structure_from_the_learned_potential": {"cubic_cell_side_angstrom": 11.115, "positions_angstrom": {"O": [[11.068, 1.595, 9.258], [7.363, 8.592, 10.05], [3.602, 6.541, 0.954], [0.017, 1.196, 6.634], [4.393, 1.531, 3.32], [3.292, 1.604, 7.116], [9.087, 1.506, 0.93], [10.719, 5.188, 8.946], [0.072, 8.752, 2.171], [1.756, 5.772, 6.896], [7.445, 5.76, 6.704], [6.144, 10.285, 0.279], [3.347, 10.879, 1.293], [4.21, 3.689, 8.85], [1.992, 5.915, 10.014], [10.449, 7.662, 9.434], [2.781, 8.578, 2.728], [4.462, 6.538, 4.044], [8.218, 0.772, 6.712], [2.945, 7.949, 5.735], [8.82, 8.432, 4.754], [8.61, 10.23, 2.212], [1.558, 3.262, 7.708], [3.23, 3.511, 1.86], [2.821, 4.42, 4.973], [8.304, 5.948, 9.123], [4.624, 1.741, 0.411], [8.583, 2.988, 2.913], [0.758, 8.337, 7.159], [1.56, 5.81, 2.725], [4.73, 8.255, 10.18], [5.257, 9.79, 2.825], [10.184, 1.131, 3.891], [9.045, 3.223, 7.99], [9.132, 0.139, 9.044], [2.804, 1.63, 9.823], [9.384, 5.649, 3.164], [6.682, 2.828, 10.37], [9.561, 9.755, 10.935], [9.122, 7.229, 0.808], [0.144, 9.871, 5.136], [5.191, 0.325, 9.243], [0.946, 0.23, 0.572], [2.764, 10.583, 5.592], [7.386, 2.967, 5.16], [9.316, 9.294, 7.015], [7.62, 0.083, 4.455], [1.23, 3.172, 0.468], [6.817, 5.378, 4.19], [0.333, 7.082, 4.529], [1.753, 10.691, 8.022], [4.625, 5.594, 6.674], [9.549, 4.418, 5.695], [6.468, 7.648, 1.749], [10.196, 6.628, 6.968], [5.465, 0.202, 5.802], [6.778, 1.26, 2.087], [2.019, 1.854, 4.802], [7.042, 9.668, 7.905], [1.953, 8.799, 0.071], [4.384, 9.359, 7.864], [6.197, 8.173, 5.661], [4.816, 2.742, 5.677], [2.492, 7.813, 8.618], [6.009, 3.865, 1.864], [0.097, 5.817, 0.65], [8.877, 4.461, 0.213], [1.424, 0.018, 3.093], [6.25, 2.292, 7.94]], "Ta": [[5.226, 0.106, 1.647], [2.667, 9.197, 7.091], [5.711, 9.667, 9.257], [5.096, 2.239, 9.598], [1.631, 9.717, 1.817], [8.476, 0.782, 2.977], [8.446, 4.383, 4.196], [6.531, 1.76, 6.234], [9.635, 1.477, 7.757], [9.617, 5.987, 10.531], [5.933, 6.324, 5.617], [0.624, 0.537, 4.713], [3.044, 7.528, 10.472], [9.072, 5.151, 7.519], [0.828, 6.639, 8.259], [3.729, 1.062, 5.285], [1.697, 1.479, 8.303], [10.449, 8.255, 5.692]], "Te": [[4.658, 3.539, 3.135]], "Zr": [[9.018, 9.123, 9.04], [3.297, 3.925, 6.907], [10.257, 0.482, 10.872], [4.662, 7.754, 2.489], [7.666, 3.083, 0.941], [7.823, 8.824, 0.942], [2.33, 6.28, 4.744], [2.531, 1.683, 0.707], [7.565, 9.661, 5.866], [10.829, 6.774, 2.45], [1.934, 4.966, 0.867]]}}, "structure_relaxed_by_dft": {"cubic_cell_side_angstrom": 11.064, "positions_angstrom": {"O": [[11.044, 1.58, 9.218], [7.334, 8.492, 10.049], [3.542, 6.43, 0.948], [0.092, 1.164, 6.62], [4.321, 1.47, 3.26], [3.326, 1.591, 7.079], [9.037, 1.595, 1.011], [10.666, 5.149, 8.855], [0.009, 8.752, 2.229], [1.81, 5.756, 6.833], [7.669, 5.659, 6.251], [6.209, 10.264, 0.31], [3.344, 10.723, 1.234], [4.231, 3.668, 8.771], [1.945, 5.847, 9.943], [10.407, 7.635, 9.375], [2.723, 8.485, 2.772], [4.455, 6.541, 3.984], [8.22, 0.688, 6.733], [2.992, 7.904, 5.702], [8.77, 8.483, 4.7], [8.564, 10.272, 2.281], [1.584, 3.26, 7.652], [3.109, 3.45, 1.893], [2.892, 4.459, 4.89], [8.273, 5.956, 8.905], [4.563, 1.696, 0.45], [8.416, 3.091, 2.994], [0.798, 8.348, 7.1], [1.476, 5.763, 2.664], [4.647, 8.305, 10.34], [5.226, 9.724, 2.825], [10.168, 1.247, 3.878], [9.0, 3.184, 7.983], [9.087, 0.166, 9.052], [2.805, 1.662, 9.808], [9.279, 5.746, 3.283], [6.652, 2.679, 10.349], [9.49, 9.75, 10.924], [9.096, 7.227, 0.791], [0.117, 9.894, 5.044], [5.086, 0.253, 9.265], [0.919, 0.155, 0.548], [2.666, 10.536, 5.564], [7.477, 3.021, 5.377], [9.293, 9.258, 6.996], [7.53, 0.27, 4.509], [1.133, 3.058, 0.459], [6.641, 5.226, 4.025], [0.332, 7.108, 4.468], [1.839, 10.632, 8.056], [4.757, 5.505, 6.635], [9.774, 4.287, 5.672], [6.489, 7.595, 1.788], [10.234, 6.623, 6.883], [5.42, 0.097, 5.783], [6.713, 1.312, 2.112], [2.066, 1.913, 4.801], [7.034, 9.617, 7.911], [1.818, 8.642, 0.129], [4.419, 9.21, 7.86], [6.22, 8.117, 5.649], [4.855, 2.662, 5.581], [2.487, 7.77, 8.591], [5.797, 3.88, 1.729], [0.001, 5.718, 0.602], [8.669, 4.537, 0.154], [1.473, 0.113, 3.031], [6.184, 2.115, 7.908]], "Ta": [[5.203, 0.113, 1.656], [2.693, 9.149, 7.066], [5.69, 9.576, 9.278], [5.041, 2.182, 9.554], [1.597, 9.65, 1.836], [8.442, 0.9, 2.997], [8.397, 4.454, 4.344], [6.545, 1.679, 6.187], [9.627, 1.46, 7.728], [9.515, 5.997, 10.408], [5.911, 6.284, 5.461], [0.662, 0.613, 4.684], [2.985, 7.455, 10.449], [9.161, 5.074, 7.387], [0.84, 6.619, 8.178], [3.746, 0.999, 5.237], [1.728, 1.474, 8.272], [10.403, 8.282, 5.635]], "Te": [[4.572, 3.516, 3.104]], "Zr": [[8.959, 9.101, 9.016], [3.312, 3.896, 6.829], [10.178, 0.544, 10.864], [4.639, 7.712, 2.389], [7.542, 3.146, 0.979], [7.808, 8.837, 0.997], [2.298, 6.312, 4.655], [2.482, 1.608, 0.772], [7.514, 9.656, 5.854], [10.709, 6.756, 2.394], [1.83, 4.869, 0.833]]}}, "run_times": ["melt and quench on the learned potential PET-MAD-S 1.6 (with VASP's single points, to correct its pressure), 6 runs (99 atoms): 6,226 to 6,642 s each on 4 vCPUs (AMD EPYC).", "r²SCAN+rVV10 relaxation in VASP, 6 runs (99 atoms): 352 to 3,402 s each on 16 vCPUs (AMD EPYC, Intel Xeon).", "r²SCAN response to a field in VASP, 4 runs (99 atoms): 1,950 to 2,054 s each on 16 vCPUs (AMD EPYC, Intel Xeon).", "r²SCAN+rVV10 force constants in VASP, 4 runs (99 atoms): 549 to 805 s each on 16 vCPUs (AMD EPYC, Intel Xeon).", "r²SCAN+rVV10 elastic constants in VASP, 6 runs (99 atoms): 1,025 to 1,833 s each on 16 vCPUs (AMD EPYC, Intel Xeon).", "HSE06 levels in VASP, 4 runs (99 atoms): 171 to 425 s each on 16 vCPUs (AMD EPYC, Intel Xeon).", "r²SCAN optical spectrum in VASP, 4 runs (99 atoms): 807 to 1,330 s each on 16 vCPUs (AMD EPYC)."]}